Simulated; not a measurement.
{"material": "amorphous Pr₀.₇Al₀.₃O₁.₅ on Ge₇Sn", "family": "amorphous insulators on silicon, germanium and other cubic channels", "design": {"channel": "Ge7Sn", "host": "Pr", "guest": "Al", "share": 0.3, "nitrogen": 0}, "what": "one periodic stack of amorphous Pr₀.₇Al₀.₃O₁.₅ and Ge₇Sn(001), with two interfaces", "formula": "Al15Pr35Sn12Ge76O91", "method": "A stack is periodic, with two abrupt interfaces on Ge₇Sn(001), and has no native oxide, interlayer, hydrogen or fixed charge. The insulator has just enough extra anions to take the electrons of the faces' cut bonds. The channel is an unstrained, ordered cell of eight atoms, and not a random alloy. The insulator was melted and quenched between the faces by the learned potential PET-MAD, with every mass set to 25 u, under restraints that keep the channel whole, its back bonds free of anions, the anions apart and the film unpolarised. Then r²SCAN relaxed it for up to about eight steps at one k-point, with the channel's inner planes held, and lined up the two sides by the potentials at their atoms. The insulator's edges are medians over 6 cells of the glass alone, which PET-MAD quenched and r²SCAN relaxed. They are from PBE0 with 1/ε∞ of exact exchange, in one snapshot of PET-MAD's zero-point and 300 K vibrations. The channel's edges are HSE06's at r²SCAN's lattice, with the valence edge raised as spin–orbit coupling raises r²SCAN's. The code is our DFT code, but for the channel's lattice and spin–orbit shift and the glass's ε∞, which are VASP's.", "check_against_measurements": {"summary": "This method failed its check, against internal photoemission from one group on 12 channels and photoemission from seven groups on silicon. Between channels, a change in the insulator's conduction edge over the channel's valence edge was 0.68 eV off (root mean square), where 0.5 was allowed and predicting no change gives 0.70. A change of insulator was 0.69 eV off for electrons, against 0.64, and 0.87 for holes, against 0.92. Without silica, both were about twice as far off as predicting no change. Against internal photoemission, the conduction edges of insulators other than silica lay 0.5 eV too low on silicon, on average, and 0.5 eV too high on germanium. Barriers for holes were 0.7 eV too high on average, and Al₂O₃'s and HfO₂'s on silicon 0.9 to 2.3 eV too high. Nine of the alloy channels weren't compared, SiGe among them. The channel's gap, which the barrier for electrons subtracts, is unchecked, as are the density, the permittivity and the bonds.", "properties": {}}, "known_limit": "Where our DFT code holds a lanthanide's 4f shell in the core, it uses pslibrary's PAW files with an added f projector. That projector was set by agreement with VASP, so a repeat in VASP isn't wholly independent.", "caveats": ["The potential feels no long-range field, and it sets where the ions near the interface end up, and so the interface's dipole. Melting eight pairs again in r²SCAN moved their mean barriers by up to 0.7 eV, and the standard errors leave that out.", "A stack has a gap if r²SCAN gives it over 0.3 eV at its one k-point. The others are averaged in, and the mean is unsound if they are the majority.", "The learned potential treated Pr as La. DFT has Pr with its 4f shell in the core, so the edges leave out any 4f levels.", "By our own rule, a cell is partly crystallised if its cations' strongest Bragg peak is over half a perfect crystal's. Glassy ones have 0.15 to 0.4 of it, and some lie between.", "The hybrid's gaps of these glasses can miss those of real films by about 2 eV either way. Silica's is 9.9 eV against a measured 8.9 (Afanas'ev and Stesmans, 2000)."], "caution": "Some of these results are doubtful; see the notes after them.", "this_stack": {"electron_barrier_ev": 3.105, "hole_barrier_ev": 2.223, "r2scan_gap_at_one_k_point_ev": 0.402}, "mean_of_all_stacks": {"electron_barrier_ev": 3.337, "hole_barrier_ev": 1.992, "percent_with_a_gap": 80.0}, "partly_crystallised": false, "strongest_bragg_peak_of_the_cations": 0.239, "mean_atom_of_the_channel_faces": {"bonds_to_insulator_anions": 2.0, "bonds_to_insulator_cations": 0.0, "bonds_along_the_face": 0.0, "share_with_under_four_bonds": 0.062}, "largest_force_left_ev_angstrom": 0.148, "quench_ps": 13.8, "structure_from_learned_potential": {"lattice_angstrom": [[11.592, 0.0, 0.0], [0.0, 11.592, 0.0], [0.0, 0.0, 33.331]], "sites_fractional": [["Ge", 0.0022, 0.9924, 0.4268], ["Ge", 0.2597, 0.2676, 0.4444], ["Ge", 0.0436, 0.5388, 0.4372], ["Ge", 0.2374, 0.7697, 0.4515], ["Ge", 0.5362, 0.0053, 0.4356], ["Ge", 0.7295, 0.228, 0.4332], ["Ge", 0.4707, 0.4891, 0.437], ["Ge", 0.7802, 0.7977, 0.4347], ["Ge", 0.1373, 0.3839, 0.3952], ["Sn", 0.3734, 0.1199, 0.3974], ["Ge", 0.1358, 0.8632, 0.3913], ["Sn", 0.3618, 0.6508, 0.3963], ["Ge", 0.6161, 0.3762, 0.3958], ["Sn", 0.879, 0.135, 0.385], ["Ge", 0.6352, 0.8795, 0.3879], ["Sn", 0.8757, 0.6277, 0.3949], ["Ge", 0.0154, 0.2683, 0.3477], ["Ge", 0.247, 0.996, 0.3489], ["Ge", 0.0036, 0.7523, 0.3475], ["Ge", 0.2541, 0.504, 0.3487], ["Ge", 0.4997, 0.2521, 0.3499], ["Ge", 0.7496, 0.9998, 0.3442], ["Ge", 0.5062, 0.7546, 0.3486], ["Ge", 0.7434, 0.4942, 0.3507], ["Ge", 0.125, 0.125, 0.3058], ["Ge", 0.375, 0.375, 0.3058], ["Ge", 0.125, 0.625, 0.3058], ["Ge", 0.375, 0.875, 0.3058], ["Ge", 0.625, 0.125, 0.3058], ["Ge", 0.875, 0.375, 0.3058], ["Ge", 0.625, 0.625, 0.3058], ["Ge", 0.875, 0.875, 0.3058], ["Ge", 0.0041, 0.9959, 0.2637], ["Ge", 0.2459, 0.2541, 0.2637], ["Ge", 0.0041, 0.4959, 0.2637], ["Ge", 0.2459, 0.7541, 0.2637], ["Ge", 0.5041, 0.9959, 0.2637], ["Ge", 0.7459, 0.2541, 0.2637], ["Ge", 0.5041, 0.4959, 0.2637], ["Ge", 0.7459, 0.7541, 0.2637], ["Ge", 0.125, 0.375, 0.2188], ["Sn", 0.375, 0.125, 0.2188], ["Ge", 0.125, 0.875, 0.2188], ["Sn", 0.375, 0.625, 0.2188], ["Ge", 0.625, 0.375, 0.2188], ["Sn", 0.875, 0.125, 0.2188], ["Ge", 0.625, 0.875, 0.2188], ["Sn", 0.875, 0.625, 0.2188], ["Ge", 0.0041, 0.2541, 0.1739], ["Ge", 0.2459, 0.9959, 0.1739], ["Ge", 0.0041, 0.7541, 0.1739], ["Ge", 0.2459, 0.4959, 0.1739], ["Ge", 0.5041, 0.2541, 0.1739], ["Ge", 0.7459, 0.9959, 0.1739], ["Ge", 0.5041, 0.7541, 0.1739], ["Ge", 0.7459, 0.4959, 0.1739], ["Ge", 0.125, 0.125, 0.1319], ["Ge", 0.375, 0.375, 0.1319], ["Ge", 0.125, 0.625, 0.1319], ["Ge", 0.375, 0.875, 0.1319], ["Ge", 0.625, 0.125, 0.1319], ["Ge", 0.875, 0.375, 0.1319], ["Ge", 0.625, 0.625, 0.1319], ["Ge", 0.875, 0.875, 0.1319], ["Ge", 0.0124, 0.9884, 0.088], ["Ge", 0.2425, 0.2583, 0.0883], ["Ge", 0.0067, 0.4971, 0.0888], ["Ge", 0.2519, 0.7444, 0.0876], ["Ge", 0.5065, 0.9956, 0.088], ["Ge", 0.7552, 0.2452, 0.0916], ["Ge", 0.5071, 0.4881, 0.0865], ["Ge", 0.7503, 0.754, 0.087], ["Ge", 0.1484, 0.4029, 0.0435], ["Sn", 0.3781, 0.1293, 0.0434], ["Ge", 0.1383, 0.8678, 0.0419], ["Sn", 0.3629, 0.6018, 0.0376], ["Ge", 0.642, 0.3633, 0.0461], ["Sn", 0.8865, 0.1233, 0.0444], ["Ge", 0.6337, 0.8785, 0.0415], ["Sn", 0.8913, 0.6366, 0.0404], ["Ge", 0.003, 0.2807, 0.0044], ["Ge", 0.2764, 0.9749, 0.9975], ["Ge", 0.0376, 0.748, 0.9892], ["Ge", 0.2524, 0.5575, 0.9656], ["Ge", 0.5456, 0.2205, 0.0009], ["Ge", 0.7515, 0.0115, 0.9936], ["Ge", 0.4955, 0.7625, 0.0002], ["Ge", 0.7764, 0.4762, 0.0031], ["O", 0.0753, 0.7848, 0.8024], ["O", 0.3902, 0.364, 0.8922], ["Al", 0.7937, 0.3969, 0.7589], ["O", 0.4882, 0.4715, 0.6574], ["O", 0.8685, 0.2976, 0.7918], ["O", 0.2961, 0.2529, 0.8204], ["O", 0.7752, 0.0521, 0.7226], ["O", 0.1195, 0.8611, 0.6046], ["Al", 0.5834, 0.7827, 0.7352], ["O", 0.9295, 0.2035, 0.5529], ["O", 0.0095, 0.9549, 0.6886], ["Pr", 0.4078, 0.2915, 0.6342], ["O", 0.6172, 0.9381, 0.6348], ["Pr", 0.8377, 0.0521, 0.5103], ["O", 0.7471, 0.6079, 0.6627], ["Al", 0.1483, 0.4768, 0.6039], ["Pr", 0.5018, 0.9826, 0.8269], ["O", 0.4616, 0.7135, 0.71], ["Al", 0.2939, 0.4789, 0.8835], ["O", 0.231, 0.3987, 0.6868], ["O", 0.5184, 0.8056, 0.8668], ["O", 0.6939, 0.2948, 0.8599], ["O", 0.0653, 0.4996, 0.7838], ["Pr", 0.0329, 0.4763, 0.7163], ["O", 0.8783, 0.9129, 0.4475], ["O", 0.7273, 0.7676, 0.4818], ["Pr", 0.6054, 0.1509, 0.7264], ["Pr", 0.6148, 0.6585, 0.5214], ["Pr", 0.0503, 0.8091, 0.7345], ["O", 0.1241, 0.1739, 0.6802], ["Pr", 0.3103, 0.1672, 0.8985], ["O", 0.2017, 0.7745, 0.8699], ["Pr", 0.3526, 0.4112, 0.5296], ["Pr", 0.6797, 0.4217, 0.678], ["O", 0.1287, 0.6539, 0.4577], ["O", 0.0416, 0.4874, 0.5642], ["O", 0.6963, 0.7879, 0.6994], ["Pr", 0.0088, 0.4344, 0.9229], ["O", 0.8055, 0.5478, 0.7406], ["Al", 0.3831, 0.973, 0.7326], ["Pr", 0.2698, 0.7616, 0.5718], ["O", 0.5035, 0.1732, 0.788], ["O", 0.0522, 0.7149, 0.5461], ["O", 0.0135, 0.4954, 0.4871], ["O", 0.9741, 0.9285, 0.8664], ["O", 0.1493, 0.4817, 0.8668], ["O", 0.4666, 0.1073, 0.6057], ["O", 0.2443, 0.5728, 0.5292], ["O", 0.8996, 0.6018, 0.9137], ["Pr", 0.883, 0.3768, 0.526], ["O", 0.64, 0.6968, 0.7744], ["O", 0.8487, 0.1203, 0.6377], ["O", 0.5923, 0.5433, 0.8835], ["O", 0.8083, 0.7162, 0.8376], ["O", 0.5211, 0.3631, 0.5753], ["O", 0.2241, 0.6035, 0.6183], ["O", 0.3404, 0.229, 0.7296], ["Pr", 0.5166, 0.6486, 0.8273], ["O", 0.1229, 0.6432, 0.9595], ["O", 0.6577, 0.3431, 0.7426], ["O", 0.8895, 0.3806, 0.9843], ["O", 0.004, 0.0068, 0.7782], ["Al", 0.335, 0.7474, 0.7395], ["Pr", 0.4881, 0.9659, 0.5465], ["O", 0.4961, 0.7686, 0.5635], ["O", 0.9533, 0.6721, 0.6875], ["O", 0.6425, 0.5951, 0.59], ["O", 0.7603, 0.3749, 0.6039], ["Pr", 0.6825, 0.1718, 0.6028], ["O", 0.8115, 0.2537, 0.4763], ["O", 0.6364, 0.1093, 0.9788], ["O", 0.7019, 0.5154, 0.9593], ["O", 0.2204, 0.6481, 0.7317], ["Pr", 0.1604, 0.9633, 0.8273], ["Pr", 0.1983, 0.6252, 0.8098], ["Pr", 0.187, 0.988, 0.6508], ["Pr", 0.6804, 0.1336, 0.8996], ["O", 0.9761, 0.9531, 0.5429], ["O", 0.8759, 0.35, 0.7117], ["Pr", 0.0026, 0.2373, 0.6206], ["Pr", 0.9546, 0.1452, 0.7301], ["O", 0.3672, 0.7425, 0.7902], ["Pr", 0.0861, 0.3252, 0.8188], ["O", 0.291, 0.942, 0.5389], ["O", 0.2565, 0.3735, 0.5923], ["O", 0.8083, 0.0046, 0.9441], ["O", 0.3784, 0.8788, 0.6267], ["Al", 0.7837, 0.639, 0.7896], ["O", 0.7595, 0.487, 0.8092], ["O", 0.5025, 0.1488, 0.8731], ["O", 0.4997, 0.9315, 0.4784], ["O", 0.372, 0.3759, 0.4527], ["O", 0.5124, 0.2788, 0.9541], ["O", 0.6461, 0.1072, 0.4519], ["O", 0.0049, 0.8356, 0.9476], ["Pr", 0.8458, 0.9125, 0.811], ["O", 0.8788, 0.7969, 0.6049], ["O", 0.1031, 0.2855, 0.7495], ["O", 0.4939, 0.5339, 0.4868], ["Al", 0.3517, 0.1813, 0.7788], ["Pr", 0.0198, 0.0374, 0.9259], ["O", 0.5193, 0.9161, 0.7507], ["Al", 0.206, 0.2665, 0.7115], ["O", 0.5943, 0.2421, 0.6626], ["Al", 0.6501, 0.4472, 0.5764], ["O", 0.0365, 0.2285, 0.9558], ["O", 0.3357, 0.9835, 0.8668], ["Pr", 0.5073, 0.3283, 0.8355], ["O", 0.5448, 0.7151, 0.9529], ["Al", 0.9976, 0.8346, 0.5736], ["Pr", 0.3243, 0.5636, 0.6756], ["O", 0.3355, 0.5949, 0.9189], ["Pr", 0.578, 0.7308, 0.6342], ["O", 0.1436, 0.1178, 0.6], ["Al", 0.8091, 0.6754, 0.7094], ["O", 0.1279, 0.1253, 0.8732], ["O", 0.047, 0.0677, 0.4689], ["O", 0.2271, 0.0119, 0.9487], ["O", 0.2328, 0.2518, 0.4961], ["O", 0.3646, 0.5214, 0.8365], ["Pr", 0.9026, 0.6043, 0.6196], ["O", 0.383, 0.8653, 0.9814], ["O", 0.7124, 0.4739, 0.5286], ["Pr", 0.1451, 0.0719, 0.533], ["O", 0.3214, 0.0316, 0.7772], ["Pr", 0.8214, 0.9367, 0.6622], ["Pr", 0.3566, 0.8173, 0.9083], ["Pr", 0.7185, 0.6731, 0.9085], ["Al", 0.8109, 0.3627, 0.8367], ["O", 0.9318, 0.3562, 0.8675], ["O", 0.4304, 0.0427, 0.6885], ["Pr", 0.5116, 0.4747, 0.9405], ["O", 0.8595, 0.7518, 0.7572], ["O", 0.6752, 0.0571, 0.5478], ["O", 0.2736, 0.8743, 0.7193], ["O", 0.0356, 0.449, 0.6402], ["Pr", 0.0108, 0.7362, 0.8811], ["Al", 0.0924, 0.583, 0.5246], ["O", 0.6983, 0.0099, 0.8454], ["O", 0.2134, 0.4252, 0.944], ["Al", 0.4737, 0.991, 0.6411]]}, "structure_after_r2scan": {"lattice_angstrom": [[11.592, 0.0, 0.0], [0.0, 11.592, 0.0], [0.0, 0.0, 33.331]], "sites_fractional": [["Ge", 0.9945, 0.988, 0.4325], ["Ge", 0.255, 0.2621, 0.4483], ["Ge", 0.0371, 0.5323, 0.4398], ["Ge", 0.2329, 0.7631, 0.4533], ["Ge", 0.5368, 0.006, 0.4401], ["Ge", 0.7312, 0.2275, 0.4353], ["Ge", 0.4618, 0.4854, 0.4413], ["Ge", 0.7741, 0.7937, 0.439], ["Ge", 0.1333, 0.3787, 0.3972], ["Sn", 0.3726, 0.1184, 0.3998], ["Ge", 0.1328, 0.864, 0.3921], ["Sn", 0.3603, 0.6481, 0.3958], ["Ge", 0.6141, 0.3764, 0.3967], ["Sn", 0.8788, 0.1306, 0.3865], ["Ge", 0.6321, 0.8787, 0.3905], ["Sn", 0.874, 0.6292, 0.3963], ["Ge", 0.013, 0.265, 0.3481], ["Ge", 0.2457, 0.9962, 0.3495], ["Ge", 0.0029, 0.7529, 0.3483], ["Ge", 0.2505, 0.4995, 0.35], ["Ge", 0.4978, 0.2511, 0.351], ["Ge", 0.7476, 0.9973, 0.3458], ["Ge", 0.506, 0.7541, 0.3489], ["Ge", 0.7431, 0.495, 0.3512], ["Ge", 0.125, 0.125, 0.3058], ["Ge", 0.375, 0.375, 0.3058], ["Ge", 0.125, 0.625, 0.3058], ["Ge", 0.375, 0.875, 0.3058], ["Ge", 0.625, 0.125, 0.3058], ["Ge", 0.875, 0.375, 0.3058], ["Ge", 0.625, 0.625, 0.3058], ["Ge", 0.875, 0.875, 0.3058], ["Ge", 0.0041, 0.9959, 0.2637], ["Ge", 0.2459, 0.2541, 0.2637], ["Ge", 0.0041, 0.4959, 0.2637], ["Ge", 0.2459, 0.7541, 0.2637], ["Ge", 0.5041, 0.9959, 0.2637], ["Ge", 0.7459, 0.2541, 0.2637], ["Ge", 0.5041, 0.4959, 0.2637], ["Ge", 0.7459, 0.7541, 0.2637], ["Ge", 0.125, 0.375, 0.2188], ["Sn", 0.375, 0.125, 0.2188], ["Ge", 0.125, 0.875, 0.2188], ["Sn", 0.375, 0.625, 0.2188], ["Ge", 0.625, 0.375, 0.2188], ["Sn", 0.875, 0.125, 0.2188], ["Ge", 0.625, 0.875, 0.2188], ["Sn", 0.875, 0.625, 0.2188], ["Ge", 0.0041, 0.2541, 0.1739], ["Ge", 0.2459, 0.9959, 0.1739], ["Ge", 0.0041, 0.7541, 0.1739], ["Ge", 0.2459, 0.4959, 0.1739], ["Ge", 0.5041, 0.2541, 0.1739], ["Ge", 0.7459, 0.9959, 0.1739], ["Ge", 0.5041, 0.7541, 0.1739], ["Ge", 0.7459, 0.4959, 0.1739], ["Ge", 0.125, 0.125, 0.1319], ["Ge", 0.375, 0.375, 0.1319], ["Ge", 0.125, 0.625, 0.1319], ["Ge", 0.375, 0.875, 0.1319], ["Ge", 0.625, 0.125, 0.1319], ["Ge", 0.875, 0.375, 0.1319], ["Ge", 0.625, 0.625, 0.1319], ["Ge", 0.875, 0.875, 0.1319], ["Ge", 0.0082, 0.9918, 0.0892], ["Ge", 0.24, 0.2583, 0.0895], ["Ge", 0.0046, 0.4982, 0.0887], ["Ge", 0.2486, 0.7473, 0.0884], ["Ge", 0.5055, 0.9945, 0.0892], ["Ge", 0.7525, 0.2476, 0.0924], ["Ge", 0.5037, 0.4906, 0.0875], ["Ge", 0.7476, 0.7571, 0.0868], ["Ge", 0.1471, 0.4017, 0.0443], ["Sn", 0.3722, 0.1248, 0.0457], ["Ge", 0.1324, 0.8724, 0.0443], ["Sn", 0.358, 0.605, 0.0387], ["Ge", 0.6361, 0.3655, 0.0482], ["Sn", 0.8845, 0.1283, 0.0452], ["Ge", 0.6288, 0.8823, 0.0408], ["Sn", 0.8852, 0.6365, 0.0398], ["Ge", 0.0005, 0.2838, 0.0054], ["Ge", 0.2693, 0.9743, 0.9991], ["Ge", 0.0294, 0.7594, 0.992], ["Ge", 0.2374, 0.5608, 0.9699], ["Ge", 0.5312, 0.2273, 0.0049], ["Ge", 0.7405, 0.0293, 0.9956], ["Ge", 0.4881, 0.7638, 0.0011], ["Ge", 0.7671, 0.4756, 0.004], ["O", 0.0491, 0.7768, 0.8075], ["O", 0.3705, 0.3623, 0.8963], ["Al", 0.779, 0.3878, 0.7629], ["O", 0.4716, 0.4671, 0.6617], ["O", 0.8557, 0.2905, 0.7958], ["O", 0.2822, 0.2475, 0.826], ["O", 0.7597, 0.0363, 0.7307], ["O", 0.1112, 0.8604, 0.6063], ["Al", 0.5667, 0.7802, 0.7385], ["O", 0.887, 0.207, 0.5619], ["O", 0.9966, 0.9439, 0.6913], ["Pr", 0.3979, 0.2866, 0.6356], ["O", 0.6044, 0.9308, 0.6388], ["Pr", 0.8258, 0.0578, 0.5154], ["O", 0.725, 0.6005, 0.6683], ["Al", 0.1311, 0.4734, 0.6078], ["Pr", 0.4814, 0.9773, 0.8296], ["O", 0.4441, 0.7105, 0.713], ["Al", 0.283, 0.4783, 0.8827], ["O", 0.2087, 0.394, 0.6935], ["O", 0.4993, 0.8, 0.8701], ["O", 0.6813, 0.2893, 0.8636], ["O", 0.0503, 0.4925, 0.7867], ["Pr", 0.0138, 0.4641, 0.7193], ["O", 0.8696, 0.9106, 0.4526], ["O", 0.7208, 0.7549, 0.4851], ["Pr", 0.5925, 0.1433, 0.731], ["Pr", 0.6046, 0.6524, 0.526], ["Pr", 0.0343, 0.798, 0.7372], ["O", 0.11, 0.1664, 0.6838], ["Pr", 0.2932, 0.1638, 0.8992], ["O", 0.1851, 0.76, 0.8717], ["Pr", 0.3381, 0.4062, 0.5338], ["Pr", 0.66, 0.4128, 0.6834], ["O", 0.1297, 0.645, 0.4559], ["O", 0.0228, 0.4906, 0.5683], ["O", 0.6803, 0.7833, 0.7031], ["Pr", 0.9935, 0.4348, 0.9238], ["O", 0.7872, 0.5394, 0.7448], ["Al", 0.3657, 0.9737, 0.7363], ["Pr", 0.26, 0.7555, 0.5764], ["O", 0.4878, 0.1682, 0.7924], ["O", 0.0458, 0.7188, 0.5469], ["O", 0.0051, 0.4964, 0.4904], ["O", 0.9536, 0.9318, 0.8685], ["O", 0.1366, 0.4746, 0.8706], ["O", 0.4575, 0.1012, 0.6088], ["O", 0.2318, 0.5705, 0.534], ["O", 0.89, 0.6042, 0.9186], ["Pr", 0.8712, 0.3786, 0.5294], ["O", 0.6235, 0.6925, 0.7775], ["O", 0.8386, 0.116, 0.6475], ["O", 0.5731, 0.5326, 0.8825], ["O", 0.7919, 0.7109, 0.8411], ["O", 0.5024, 0.3682, 0.5789], ["O", 0.2049, 0.5992, 0.6241], ["O", 0.3234, 0.2207, 0.7343], ["Pr", 0.4967, 0.6484, 0.8287], ["O", 0.1315, 0.6718, 0.9642], ["O", 0.6408, 0.3351, 0.7488], ["O", 0.8858, 0.3846, 0.9873], ["O", 0.9937, 0.9962, 0.7794], ["Al", 0.3176, 0.7481, 0.742], ["Pr", 0.4828, 0.9577, 0.5532], ["O", 0.4837, 0.7601, 0.568], ["O", 0.9356, 0.6593, 0.6918], ["O", 0.6412, 0.5952, 0.5937], ["O", 0.7382, 0.3752, 0.6125], ["Pr", 0.682, 0.1689, 0.6082], ["O", 0.8115, 0.2549, 0.4786], ["O", 0.6272, 0.1269, 0.9796], ["O", 0.6889, 0.5062, 0.9603], ["O", 0.2012, 0.6504, 0.7352], ["Pr", 0.1419, 0.957, 0.8294], ["Pr", 0.1804, 0.6216, 0.8117], ["Pr", 0.1745, 0.9814, 0.6545], ["Pr", 0.6723, 0.1203, 0.8973], ["O", 0.9626, 0.9543, 0.5486], ["O", 0.8575, 0.3398, 0.7155], ["Pr", 0.9925, 0.2305, 0.6253], ["Pr", 0.9408, 0.1324, 0.7306], ["O", 0.3462, 0.7433, 0.7929], ["Pr", 0.07, 0.3177, 0.8219], ["O", 0.2861, 0.9316, 0.5413], ["O", 0.2402, 0.3714, 0.5957], ["O", 0.7995, 0.0183, 0.947], ["O", 0.366, 0.875, 0.6311], ["Al", 0.7682, 0.6315, 0.7931], ["O", 0.7486, 0.4813, 0.8139], ["O", 0.4872, 0.1425, 0.8777], ["O", 0.5022, 0.9363, 0.4835], ["O", 0.3634, 0.3732, 0.4563], ["O", 0.4705, 0.2898, 0.9631], ["O", 0.6479, 0.1086, 0.4546], ["O", 0.9897, 0.8436, 0.9508], ["Pr", 0.8318, 0.9067, 0.8098], ["O", 0.8717, 0.7883, 0.6099], ["O", 0.0846, 0.2717, 0.7538], ["O", 0.4819, 0.5313, 0.491], ["Al", 0.3362, 0.1773, 0.7837], ["Pr", 0.007, 0.0409, 0.9269], ["O", 0.5009, 0.9128, 0.7546], ["Al", 0.1892, 0.2583, 0.7163], ["O", 0.5801, 0.2325, 0.6671], ["Al", 0.6356, 0.4461, 0.5819], ["O", 0.0271, 0.2299, 0.9568], ["O", 0.3167, 0.9761, 0.8708], ["Pr", 0.4943, 0.3229, 0.8402], ["O", 0.5353, 0.7091, 0.9545], ["Al", 0.9864, 0.8306, 0.5774], ["Pr", 0.3054, 0.5558, 0.6806], ["O", 0.319, 0.5847, 0.9228], ["Pr", 0.5639, 0.7246, 0.6393], ["O", 0.1375, 0.1167, 0.6031], ["Al", 0.7908, 0.6664, 0.7134], ["O", 0.1103, 0.1233, 0.8733], ["O", 0.0387, 0.0644, 0.474], ["O", 0.2132, 0.015, 0.952], ["O", 0.2297, 0.2429, 0.5], ["O", 0.3498, 0.5169, 0.8367], ["Pr", 0.8782, 0.5933, 0.6246], ["O", 0.374, 0.8657, 0.9821], ["O", 0.6998, 0.467, 0.5339], ["Pr", 0.1404, 0.0553, 0.5381], ["O", 0.3055, 0.0271, 0.7822], ["Pr", 0.8066, 0.9266, 0.6668], ["Pr", 0.3371, 0.8122, 0.9102], ["Pr", 0.7033, 0.6607, 0.9075], ["Al", 0.7985, 0.3555, 0.8402], ["O", 0.9185, 0.3434, 0.871], ["O", 0.4167, 0.0405, 0.6922], ["Pr", 0.4947, 0.4758, 0.9418], ["O", 0.8424, 0.7441, 0.7604], ["O", 0.6668, 0.0505, 0.5529], ["O", 0.2557, 0.8759, 0.7226], ["O", 0.0181, 0.4364, 0.6428], ["Pr", 0.9908, 0.7421, 0.8823], ["Al", 0.0807, 0.5822, 0.5293], ["O", 0.6807, 0.9982, 0.8445], ["O", 0.1752, 0.4306, 0.9579], ["Al", 0.4623, 0.9873, 0.6451]]}, "definitions": "The barrier for holes is the channel's valence edge less the insulator's, and that for electrons is the insulator's conduction edge less the channel's. By our own rule, the glass's valence edge passes over one filled level for every 20 anions, which in oxides usually puts it 0.2 to 0.7 eV under the highest, and with nitrogen can put it further. Its conduction edge passes over up to as many empty levels that are spread over fewer than ten atoms.", "notes_on_the_results": {"caveats": ["The channel has next to no gap in this calculation, and any that the real one has would lower the barrier for electrons."]}, "run_times": ["r²SCAN and HSE06 on the channel's crystal in our DFT code (8 atoms): 55 s on 16 vCPUs (Intel Xeon).", "melt, quench and vibrations of the glass with PET-MAD, 6 runs (100 atoms): 1,704 to 2,248 s each on 4 vCPUs (AMD EPYC).", "r²SCAN relaxation of the glass in our DFT code, 6 runs (100 atoms): 174 to 504 s each on 16 vCPUs (AMD EPYC).", "levels of the glass in our DFT code, once with HSE06 and twice with dielectric-dependent PBE0, 6 runs (100 atoms): 369 to 970 s each on 16 vCPUs (AMD EPYC, Intel Xeon).", "melt and quench of the insulator on the channel with PET-MAD, 10 runs (229 atoms): 411 to 1,813 s each on 16 vCPUs (AMD EPYC, Intel Xeon).", "r²SCAN relaxation of the stack in our DFT code, 10 runs (229 atoms): 398 to 864 s each on 16 vCPUs (AMD EPYC, Intel Xeon)."]}